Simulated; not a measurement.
{"formula": "CdFe2O4", "space_group": "Fd-3m", "property": "surface energy and band edges", "of": {"face": "(1 1 1)", "terminations": ["Fe, with Cd at 0.63 Å beneath it as cut", "Cd, with 3 O at 0.72 Å beneath it as cut"]}, "method": {"name": "r²SCAN+U (U = 2.5 eV on Fe) on a slab", "program": "dft"}, "notes": ["The cut breaks 9.1 Fe–O (2.04 to 2.05 Å) and 6.1 Cd–O (2.15 Å) bonds per nm², for the two new faces together.", "The slab's two sides differ, so its energy and stress are their means, and any pair of numbers is in the order of the terminations.", "With a U, the d or f electrons at a face may have several states, and no other was sought.", "The slab is bare and stoichiometric. A learned potential (PET-OMat) chose its cut.", "The remaining notes are on the crystal's structure and ground state.", "In our tests on oxides, the gap in r²SCAN with a U missed measured ones by 0.5 eV on average, and was about as often too wide as too narrow.", "r²SCAN+U can choose the wrong magnetic order, or give one to a crystal that really has none."], "caution": "Some of these results are doubtful; see the notes after them.", "values": {"mean_surface_energy_J_per_m2": null, "ionisation_energy_eV": null, "electron_affinity_eV": null}, "structure": {"origin_choice": 2, "cell": {"a": 8.733}, "sites": [["Cd", "8a", 0.125, 0.125, 0.125], ["Fe", "16d", 0.5, 0.5, 0.5], ["O", "32e", 0.2673, 0.2673, 0.2673]], "relaxed_in": "r²SCAN+U (U = 2.5 eV on Fe)", "starting_structure": "a calculated one from the Materials Project", "slab": {"atoms": 112, "thickness_A": 20.2, "surface_cell": {"a": 6.19, "b": 10.67, "gamma": 90.0}}}, "ground_state": {"method": "r²SCAN+U", "program": "dft", "energy_above_hull_meV_per_atom": 15, "magnetic_order": "antiferromagnetic"}, "notes_on_the_results": {"notes": ["Those differ slightly, which adds to the error of any difference between the runs, and can by itself fail a check.", "As cut, the slab has an electric field inside, from a polar cut or from charge that passes between its sides, and it wasn't relaxed. Another termination of this face needn't have one. Such a field tilts a slab's levels, and makes its energy depend on its thickness. So its figures are unreliable, and none is given as a value.", "The remaining notes are on the crystal's structure and ground state.", "In its magnetic order, a distortion strains the crystal by up to 0.5%, which is averaged out in the structure that is given."], "on_the_method": {"known_error": "None applies, since it gives no value."}}, "run_times": {"this_property": ["The learned potential PET-OMat, first guess at the structure, which DFT may not use (28 atoms): 12 s on 4 vCPUs (Intel Xeon).", "The learned potential PET-OMat, screening and relaxations of candidate slabs, 5 runs: from 1.7 min (at most 96 atoms, 1 face) to 10 min (at most 184 atoms, 2 faces) on 16 vCPUs (AMD EPYC), summing to 23 min.", "r²SCAN+U single point, 21 runs (spin-polarised): from 23 s (28 atoms, 105 k-points) to 16 min (168 atoms, 4 k-points, cell with vacuum) on 16 vCPUs, summing to 1.8 h.", "r²SCAN+U single point, 4 runs (28 atoms, spin-polarised): from 17 s (48 k-points) to 59 s (40 k-points) on 4 vCPUs (AMD EPYC), summing to 2.7 min.", "r²SCAN+U single point, 3 runs (spin-polarised, cell with vacuum): from 15 min (112 atoms, 54 k-points) to 58 min (168 atoms, 30 k-points) on 32 vCPUs, summing to 98 min.", "r²SCAN+U relaxation in a fixed cell, 6 runs (spin-polarised, cell with vacuum): from 4.4 min (112 atoms, 4 k-points, 10 steps) to 77 min (168 atoms, 6 k-points, 15 steps) on 16 vCPUs (AMD EPYC), summing to 1.8 h.", "r²SCAN+U single point with band energies, 3 runs (spin-polarised, cell with vacuum): from 11 min (112 atoms, 15 k-points, bands at 17 k-points) to 28 min (168 atoms, 9 k-points, bands at 14 k-points) on 16 vCPUs (AMD EPYC), summing to 52 min.", "r²SCAN+U single point with band energies (28 atoms, 32 k-points, bands at 1 k-point, spin-polarised): 28 s on 4 vCPUs (AMD EPYC).", "HSE06 single point with band energies (28 atoms, 32 k-points, bands at 3 k-points, spin-polarised): 4.1 min on 16 vCPUs (AMD EPYC).", "HSE06 single point, 3 runs (spin-polarised, cell with vacuum): from 8.3 min (112 atoms, 2 k-points) to 17 min (112 atoms, 4 k-points) on 16 vCPUs (AMD EPYC), summing to 38 min.", "r²SCAN+U single point (84 atoms, 12 k-points, spin-polarised, cell with vacuum): 22 min on 16 vCPUs (AMD EPYC).", "Together these used 148 vCPU-hours.", "These runs were for 7 cuts of its faces together."]}}